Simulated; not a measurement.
{"formula": "TiCuSiP", "space_group": "P4/nmm", "property": "plasma frequency and Fermi velocity", "method": {"name": "r²SCAN", "program": "The DFT code and BoltzTraP2 26.3.1", "known_error": "In our tests on 28 metals, its plasma frequencies missed the measured ones by 13% in the median and were mostly too high, most of all in the magnets Fe and FeSn, at 1.7 and 2.6 times the measured."}, "notes": ["BoltzTraP2 interpolated the bands from 1155 irreducible k-points. The sums over the Fermi surface are at 300 K, without spin–orbit coupling. The plasma frequency is Drude's, unscreened. All electrons are taken to have one mean free path λ, which isn't calculated. Correlations that make electrons heavier are left out."], "values": {"plasma_frequency_eV": 3.05, "rms_fermi_velocity_1e5_m_per_s": 4.79, "resistivity_times_mean_free_path_1e-16_ohm_m2": 26.1, "lowest_plasma_frequency_eV": 2.19, "highest_plasma_frequency_eV": 3.4, "resistivity_times_mean_free_path_along_best_axis_1e-16_ohm_m2": 22.1, "resistivity_times_mean_free_path_along_worst_axis_1e-16_ohm_m2": 40.9}, "structure": {"origin_choice": 2, "cell": {"a": 3.47, "c": 9.051}, "sites": [["Ti", "2c", 0.25, 0.25, 0.2762], ["Cu", "2a", 0.75, 0.25, 0], ["Si", "2b", 0.75, 0.25, 0.5], ["P", "2c", 0.25, 0.25, 0.8174]], "relaxed_in": "r²SCAN", "starting_structure": "a calculated one from the Alexandria database"}, "ground_state": {"method": "r²SCAN", "program": "dft", "energy_above_hull_meV_per_atom": 70, "magnetic_order": "none"}, "notes_on_the_results": {"notes": ["The plasma frequency is 3.40 eV in the ab plane and 2.19 along c, with a root mean square of 3.05. On their own k-mesh, these sums have 0.21 states per eV and atom at the Fermi level.", "The resistivity times λ is 22.1 × 10⁻¹⁶ Ω m² in the ab plane and 40.9 along c, with a harmonic mean of 26.1."]}, "run_times": {"this_property": ["r²SCAN single point with band energies, 2 runs (8 atoms, 384 k-points): 10 s (bands at 84 k-points) and 10 s (bands at 192 k-points) on 4 vCPUs (Intel Xeon).", "r²SCAN single point with band energies, 5 runs (8 atoms, 384 k-points): from 4 s to 11 s (both of those: bands at 320 k-points) on 16 vCPUs, summing to 39 s.", "BoltzTraP2, band interpolation and Boltzmann transport, 4 runs (8 atoms, 4 bands): from 3 s (84 irreducible k-points) to 9 s (1,155 irreducible k-points) on 4 vCPUs (Intel Xeon), summing to 18 s.", "Together these used 13 vCPU-minutes."]}}